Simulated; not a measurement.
{"property": "how strain changes a point defect's energies", "host": "orthorhombic NiSi", "formula": "NiSi", "defect": "Al on a site of Si", "symbol": "Al_Si", "method": "Plane-wave PAW DFT, in a supercell of 96 sites with 4×4×4 k-points, Methfessel–Paxton smearing of 0.2 eV and the defect's own symmetry, at 0 K and without vibrations, dispersion or spin–orbit coupling. It started on that site and was rattled and relaxed, and no other site was searched. PBEsol relaxed the atoms to 0.005 eV/Å without strain, and to 0.01 at each strain of the series. r²SCAN and RPBE each moved the atoms again, without strain. Each method has its own lattice and elastic constants, and its cutoff's middle is 390 eV in PBEsol, 570 eV in r²SCAN and 390 eV in RPBE. Each relaxed cell was searched for lower electronic states of that symmetry. A strained one starts from the unstrained structure and magnetic order, so another form may come lower under strain. Dipoles come from the stress less the perfect supercell's, averaged over the defect's own symmetry.", "known_error": "On about 4×4×4 k-points the main method (PBEsol, or RPBE in Fe, Co and Ni) missed 63 measured volumes of solutes and vacancies in elemental metals by just over 25% of their mean size on average, with every clear sign right, which narrowly fails a mark that was set beforehand. It was worst in iron and for both vacancies that were checked, whose contractions came out about twice the measured ones. No compound was checked. The series' departures from straight lines depend on the k-mesh, and are unsure.", "definitions": "Strain and stress are positive in tension. The conventional cell's a lies along x and its b in the plane of x and y, and tensors are listed as xx, yy, zz, yz, xz and xy. The elastic dipole is minus the formation energy's slope in the strain, with the atoms' chemical potentials fixed. The relaxation volume is that energy's slope in the pressure, where 1 Å³ is 6.24 meV/GPa. It's the crystal's change of volume at a fixed number of sites. An atom's listed neighbours are only its nearest, and may leave out bonds that are over about a tenth longer. Under biaxial strain the crystal is a film on the named plane with a free face, and under uniaxial stress a bar along the named direction with free sides, both by linear elasticity.", "notes": ["In this host the slopes under biaxial strain or uniaxial stress depend on the k-mesh, and are rough. In four repeats on a finer k-mesh in this host, a slope under biaxial strain or uniaxial stress moved by 12 to 43% of its record's largest."], "host_crystal": {"space_group": "Pnma", "a_b_c_Å": {"PBEsol": [5.099, 3.359, 5.511], "r²SCAN": [5.111, 3.345, 5.568], "RPBE": [5.213, 3.378, 5.667]}, "volume_per_atom_Å3": {"PBEsol": 11.8, "r²SCAN": 11.9, "RPBE": 12.48}, "bulk_modulus_GPa": {"PBEsol": 182, "r²SCAN": 179, "RPBE": 156}, "elastic_constants_in_PBEsol_GPa": {"C11": 294, "C12": 178, "C13": 100, "C22": 244, "C23": 165, "C33": 246, "C44": 119, "C55": 142, "C66": 141}}, "structure_in_PBEsol": {"point_group_within_0.04_Å": "m", "in_words": "One Al has 6 Ni at 2.36 to 2.46 Å, and lies on a site of Si, which in the perfect crystal has 6 neighbours at a mean 2.33 Å.", "nearest_atoms_Å": ["Al 0.00 0.00 0.00", "Ni 1.72 0.00 -1.61", "Ni -1.00 -1.78 1.19", "Ni -1.00 1.78 1.19", "Ni 1.63 1.74 0.47", "Ni 1.63 -1.74 0.47", "Ni -0.87 0.00 -2.31"]}, "Bader_charges_and_volumes_in_PBEsol": "Al +1.85 e and 6.1 Å³; the perfect host's Ni -0.57 e and 12.2 Å³; the perfect host's Si +0.57 e and 11.4 Å³", "elastic_dipole_eV": {"PBEsol": [1.9, 2.1, 1.7, 0.0, -0.4, 0.0], "r²SCAN": [1.8, 1.8, 1.8, 0.0, -0.4, 0.0], "RPBE": [2.1, 1.4, 2.0, 0.0, -0.4, 0.0]}, "relaxation_volume_Å3": {"PBEsol": 1.6, "r²SCAN": 1.6, "RPBE": 2.0}, "slopes_of_the_formation_energy": {"meV_per_%_of_biaxial_strain": {"(0 0 1)": {"PBEsol": -21, "r²SCAN": -19, "RPBE": -15}}, "meV_per_%_of_strain_under_uniaxial_stress": {"[1 0 0]": {"PBEsol": -5, "r²SCAN": -6, "RPBE": -11}}}, "agreement_of_the_methods": "Each of the defect's volumes and slopes has 3 methods. Of the 3 that aren't close to zero, they agree on every sign, and their range is a median 31% of the largest size.", "series_in_PBEsol": {"hydrostatic_pressure": {"volume_change_%": [-1.5, 0.0, 1.5], "pressure_GPa": [2.82, 0.0, -2.63], "defect": {"change_in_formation_energy_meV": [28, 0, -28], "mean_distance_from_Al_to_its_6_nearest_Ni_Å": [2.387, 2.4, 2.412]}}, "biaxial_strain_on_(0 0 1)": {"strain_%": [-2.0, -1.0, 0.0, 1.0, 2.0], "stress_GPa": [-6.68, -3.2, 0.0, 2.91, 5.59], "volume_change_per_unit_strain": 0.92, "defect": {"change_in_formation_energy_meV": [30, 17, 0, -27, -64], "mean_distance_from_Al_to_its_6_nearest_Ni_Å": [2.382, 2.39, 2.4, 2.409, 2.42]}}, "uniaxial_stress_along_[1 0 0]": {"strain_%": [-1.0, 0.0, 1.0], "stress_GPa": [-1.74, 0.0, 1.46], "volume_change_per_unit_strain": 0.32, "defect": {"change_in_formation_energy_meV": [4, 0, -7], "mean_distance_from_Al_to_its_6_nearest_Ni_Å": [2.397, 2.4, 2.403]}}}, "run_times": ["PBEsol relaxation, in the DFT code (96 atoms): 26 s on 32 vCPUs (AMD EPYC).", "PBEsol relaxation and search for lower states of the perfect supercell, in the DFT code (96 atoms): 40 s on 32 vCPUs (AMD EPYC).", "PBEsol relaxation and search for lower states, in the DFT code (96 atoms): 156 s on 32 vCPUs (AMD EPYC).", "PBEsol relaxations and searches for lower states under strain of the perfect supercell, in the DFT code, 3 runs (96 atoms): 86 to 167 s each on 32 vCPUs (AMD EPYC).", "PBEsol relaxations and searches for lower states under strain, in the DFT code, 3 runs (96 atoms): 262 to 760 s each on 32 vCPUs (AMD EPYC).", "r²SCAN relaxation and search for lower states of the perfect supercell, in the DFT code (96 atoms): 93 s on 32 vCPUs (AMD EPYC).", "r²SCAN relaxation and search for lower states, in the DFT code (96 atoms): 357 s on 32 vCPUs (AMD EPYC).", "RPBE relaxation and search for lower states of the perfect supercell, in the DFT code (96 atoms): 44 s on 32 vCPUs (AMD EPYC).", "RPBE relaxation and search for lower states, in the DFT code (96 atoms): 187 s on 32 vCPUs (AMD EPYC)."]}